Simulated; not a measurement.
{"formula": "MgAg2Zn9", "space_group": "P6/mmm", "property": "optical response and colour of a metal", "method": {"name": "r²SCAN", "program": "dft", "known_error": "In our tests on 21 metals, its reflectance near 633 nm missed the measured one by 4 percentage points in the median, but by 19 to 28 in copper, TiN and AuAl₂, and in an earlier test by 38 in VN."}, "notes": ["The spectrum is that of independent particles, without local fields or spin–orbit coupling. The free electrons' damping isn't calculated, but taken as 0.1 eV. The transitions between bands are smeared by 0.1 eV, and their lifetimes, which would smooth peaks and dips, are left out.", "A reflectance is a flat surface's at normal incidence, and the colour is that of its mirror reflection in daylight. They and ε are means over polarisations. The film is free-standing and has that mean ε, and the sunlight is AM1.5G. The sphere is far smaller than the wavelength, and a value for a range is a mean over photon energy. The dip is the lowest clear local minimum from 390 to 750 nm, and its place is only rough.", "The lowest plasmon is taken as the first energy at which ε₁ rises through zero with an ε₂ under 2, or under 5 if that zero is sharp. The strongest peak of energy loss can lie far higher. Over 8 eV ε₁ often grazes zero, so the plasmon can be many eV wide, and another zero could have counted. Its energy hasn't been tested against measurement."], "structure": {"cell": {"a": 8.689, "c": 2.853}, "sites": [["Mg", "1a", 0, 0, 0], ["Ag", "2c", "1/3", "2/3", 0], ["Zn", "3f", 0.5, 0, 0], ["Zn", "6m", 0.1741, 0.3482, 0.5]], "relaxed_in": "r²SCAN", "starting_structure": "a calculated one from the Alexandria database"}, "values": {"unscreened_plasma_energy_of_free_electrons_eV": 7.62, "polarisation_of_plasmon_and_onset": "none, as they are those of the mean ε", "lowest_plasmon_eV": 11.15, "interband_onset_eV": null, "reflectance_percent": {"450 nm": 82, "550 nm": 78, "633 nm": 77, "650 nm": 76}, "permittivity_at_633_nm": {"ε1": -24, "ε2": 30}, "dip_in_reflectance": {"wavelength_nm": 660, "reflectance_percent": 76}, "interband_ε2": {"0.5 eV": 70, "0.75 eV": 56, "1 eV": 55, "1.25 eV": 44, "1.5 eV": 35, "2 eV": 29, "3 eV": 8.9, "5 eV": 1.9}, "plasmonic_quality_−ε1/ε2_at_633_nm": 0.8, "colour_CIELAB": {"L*": 91, "a*": 0, "b*": -3, "C*": 3}, "sunlight_absorbed_by_an_opaque_piece_percent": 20, "daylight_through_a_10_nm_film_percent": 12, "width_of_hyperbolic_range_eV": 0.0, "absorption_of_a_small_sphere_in_water_um2_per_um3": {"400 to 700 nm": 6.8, "700 to 1350 nm": 2.3}, "mean_interband_ε2_from_800_to_2500_nm": 52}, "ground_state": {"method": "r²SCAN", "program": "dft", "energy_above_hull_meV_per_atom": 83, "magnetic_order": "none"}, "notes_on_the_results": {"notes": ["With the transitions between bands, the lowest plasmon lies at 11.15 eV, where the mean ε₁ rises through zero and ε₂, with the free electrons' part, is 1.0.", "The mean ε₂ of the transitions between bands is already over 1 at 0.3 eV, the lowest energy that is looked at, so no onset is given. A clear window, in which it stays under 1 just above the plasmon, is looked for only where the plasmon lies under 5 eV.", "At 633 nm, depending on the polarisation, it reflects 74% across c and 82% along c, a contrast of 8 points.", "The absorption of a small sphere of it in water has no strong, clear peak between 0.5 and 5 eV, but rises to 156 μm² per μm³ by 5 eV. The sphere's plasmon needs ε₁ near −3.5 and a small ε₂."]}, "run_times": {"this_property": ["r²SCAN single point with independent-particle optics (12 atoms, 375 k-points, 136 bands, k·p interpolation between the k-points): 1.8 min on 4 vCPUs (Intel Xeon)."]}}